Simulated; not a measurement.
{"material": "amorphous Dy₂O₃ on GaN", "family": "amorphous insulators on GaN and silicon carbide", "design": {"channel": "GaN", "host": "Dy", "guest": null, "share": 0.3, "nitrogen": 0}, "what": "one periodic stack of amorphous Dy₂O₃ and GaN(0001), with two interfaces", "formula": "Dy40Ga120H18N120O69", "method": "Quenched from the melt with the learned potential PET-MAD, and partly relaxed in r²SCAN (our DFT code) with the channel's inner planes held. The barriers use this stack's line-up, HSE06 edges for the channel, and dielectric-dependent PBE0 edges for the vibrating glass. The channel is two mirrored halves, whose backs are capped with hydrogen and face each other across a gap.", "check_against_measurements": {"summary": "Barriers for holes were compared with 18 photoemission values from three groups, mostly of simple oxides on GaN. A change of insulator within one group's values was 0.63 eV off, against 1.03 eV for predicting no change, but among the metal oxides alone it was hardly better than predicting no change. Barriers for electrons failed the same check (1.6 eV off, no better than no change), and oxynitrides, the interface's own dipole and the other properties are unchecked.", "properties": {"barrier for holes": {"bar": "missed, with an error in a change of 0.63 eV, where 0.5 was allowed and predicting no change gives 1.03", "least_change_taken_as_resolved": "0.65 eV"}}, "failed": {"barrier for electrons": "an error in a change of 1.63 eV, against a bar of 0.50 and 1.60 for predicting no change"}}, "known_limit": "Against 12 measured cases on GaN and SiC, ten of this method's conduction edges were within about 0.8 eV, as often high as low. MgO's was about 3 eV too low, and that of an oxide of Al and Ti 1.5 eV too high. So a change in the barrier for electrons between insulators was no better than predicting none. Where our DFT code holds a lanthanide's 4f shell in the core, it uses pslibrary's PAW files with an added f projector. That projector was set by agreement with VASP, so a repeat in VASP isn't wholly independent.", "caveats": ["The learned potential treated Dy as Y. DFT has Dy with its 4f shell in the core, so the edges leave out any 4f levels.", "By our own rule, a cell is partly crystallised if its cations' strongest Bragg peak is over half a perfect crystal's. Glassy ones have 0.15 to 0.4 of it, and some lie between.", "The hybrid's gaps of these glasses can miss those of real films by about 2 eV either way. Silica's is 9.9 eV against a measured 8.9 (Afanas'ev and Stesmans, 2000), and MgO's barriers on GaN are 2.3 eV for holes and 0.1 for electrons, against a measured 1.2 and 2.8 (Supardan and colleagues, 2019)."], "quench_ps": 13.8, "partly_crystallised": false, "strongest_bragg_peak_of_the_cations": 0.326, "barriers_ev": {"electrons": 1.351, "holes": 0.904}, "r2scan_gap_at_one_k_point_ev": 2.412, "largest_force_left_ev_angstrom": 0.06, "structure_from_learned_potential": {"lattice_angstrom": [[9.567, 5.524, 0.0], [-9.567, 5.524, 0.0], [0.0, 0.0, 45.674]], "sites_fractional": [["Ga", 0.998, 0.5009, 0.6157], ["Ga", 0.1647, 0.8313, 0.6154], ["Ga", 0.9983, 0.9955, 0.6129], ["Ga", 0.1637, 0.331, 0.6141], ["Ga", 0.3316, 0.6669, 0.615], ["Ga", 0.3288, 0.164, 0.6157], ["Ga", 0.4937, 0.4974, 0.6143], ["Ga", 0.6654, 0.8389, 0.6144], ["Ga", 0.4991, 0.9983, 0.6162], ["Ga", 0.6607, 0.3314, 0.6155], ["Ga", 0.8285, 0.6627, 0.6145], ["Ga", 0.8333, 0.1682, 0.6046], ["N", 0.1644, 0.6654, 0.6006], ["N", 0.3324, 0.9987, 0.6014], ["N", 0.1643, 0.1647, 0.5999], ["N", 0.3292, 0.4991, 0.6001], ["N", 0.4974, 0.8334, 0.6004], ["N", 0.4952, 0.3313, 0.6006], ["N", 0.6627, 0.6678, 0.6012], ["N", 0.8332, 0.0004, 0.5989], ["N", 0.6639, 0.166, 0.6002], ["N", 0.8292, 0.4963, 0.6007], ["N", 0.9972, 0.8274, 0.6], ["N", 0.9997, 0.3364, 0.5996], ["Ga", 0.1667, 0.667, 0.558], ["Ga", 0.3328, 0.9997, 0.5583], ["Ga", 0.1672, 0.1667, 0.5575], ["Ga", 0.3333, 0.5005, 0.5576], ["Ga", 0.4992, 0.8332, 0.5578], ["Ga", 0.4989, 0.3329, 0.5579], ["Ga", 0.6662, 0.6665, 0.5579], ["Ga", 0.8333, 0.9978, 0.5559], ["Ga", 0.6634, 0.1665, 0.5567], ["Ga", 0.833, 0.4995, 0.558], ["Ga", 0.0001, 0.8317, 0.5575], ["Ga", 0.0027, 0.3366, 0.5564], ["N", 0.0, 0.5, 0.5434], ["N", 0.1667, 0.8333, 0.5434], ["N", 0.0, 0.0, 0.5434], ["N", 0.1667, 0.3333, 0.5434], ["N", 0.3333, 0.6667, 0.5434], ["N", 0.3333, 0.1667, 0.5434], ["N", 0.5, 0.5, 0.5434], ["N", 0.6667, 0.8333, 0.5434], ["N", 0.5, 0.0, 0.5434], ["N", 0.6667, 0.3333, 0.5434], ["N", 0.8333, 0.6667, 0.5434], ["N", 0.8333, 0.1667, 0.5434], ["Ga", 0.0, 0.5, 0.5006], ["Ga", 0.1667, 0.8333, 0.5006], ["Ga", 0.0, 0.0, 0.5006], ["Ga", 0.1667, 0.3333, 0.5006], ["Ga", 0.3333, 0.6667, 0.5006], ["Ga", 0.3333, 0.1667, 0.5006], ["Ga", 0.5, 0.5, 0.5006], ["Ga", 0.6667, 0.8333, 0.5006], ["Ga", 0.5, 0.0, 0.5006], ["Ga", 0.6667, 0.3333, 0.5006], ["Ga", 0.8333, 0.6667, 0.5006], ["Ga", 0.8333, 0.1667, 0.5006], ["N", 0.1667, 0.6667, 0.4866], ["N", 0.3333, 1.0, 0.4866], ["N", 0.1667, 0.1667, 0.4866], ["N", 0.3333, 0.5, 0.4866], ["N", 0.5, 0.8333, 0.4866], ["N", 0.5, 0.3333, 0.4866], ["N", 0.6667, 0.6667, 0.4866], ["N", 0.8333, 1.0, 0.4866], ["N", 0.6667, 0.1667, 0.4866], ["N", 0.8333, 0.5, 0.4866], ["N", 0.0, 0.8333, 0.4866], ["N", 1.0, 0.3333, 0.4866], ["Ga", 0.1667, 0.6667, 0.4437], ["Ga", 0.3333, 1.0, 0.4437], ["Ga", 0.1667, 0.1667, 0.4437], ["Ga", 0.3333, 0.5, 0.4437], ["Ga", 0.5, 0.8333, 0.4437], ["Ga", 0.5, 0.3333, 0.4437], ["Ga", 0.6667, 0.6667, 0.4437], ["Ga", 0.8333, 1.0, 0.4437], ["Ga", 0.6667, 0.1667, 0.4437], ["Ga", 0.8333, 0.5, 0.4437], ["Ga", 0.0, 0.8333, 0.4437], ["Ga", 1.0, 0.3333, 0.4437], ["N", 0.0, 0.5, 0.4297], ["N", 0.1667, 0.8333, 0.4297], ["N", 0.0, 0.0, 0.4297], ["N", 0.1667, 0.3333, 0.4297], ["N", 0.3333, 0.6667, 0.4297], ["N", 0.3333, 0.1667, 0.4297], ["N", 0.5, 0.5, 0.4297], ["N", 0.6667, 0.8333, 0.4297], ["N", 0.5, 0.0, 0.4297], ["N", 0.6667, 0.3333, 0.4297], ["N", 0.8333, 0.6667, 0.4297], ["N", 0.8333, 0.1667, 0.4297], ["Ga", 0.0, 0.5, 0.3868], ["Ga", 0.1667, 0.8333, 0.3868], ["Ga", 0.0, 0.0, 0.3868], ["Ga", 0.1667, 0.3333, 0.3868], ["Ga", 0.3333, 0.6667, 0.3868], ["Ga", 0.3333, 0.1667, 0.3868], ["Ga", 0.5, 0.5, 0.3868], ["Ga", 0.6667, 0.8333, 0.3868], ["Ga", 0.5, 0.0, 0.3868], ["Ga", 0.6667, 0.3333, 0.3868], ["Ga", 0.8333, 0.6667, 0.3868], ["Ga", 0.8333, 0.1667, 0.3868], ["N", 0.1667, 0.6667, 0.3728], ["N", 0.3333, 1.0, 0.3728], ["N", 0.1667, 0.1667, 0.3728], ["N", 0.3333, 0.5, 0.3728], ["N", 0.5, 0.8333, 0.3728], ["N", 0.5, 0.3333, 0.3728], ["N", 0.6667, 0.6667, 0.3728], ["N", 0.8333, 1.0, 0.3728], ["N", 0.6667, 0.1667, 0.3728], ["N", 0.8333, 0.5, 0.3728], ["N", 0.0, 0.8333, 0.3728], ["N", 1.0, 0.3333, 0.3728], ["H", 0.3333, 1.0, 0.3505], ["H", 0.1667, 0.1667, 0.3505], ["H", 0.3333, 0.5, 0.3505], ["H", 0.5, 0.8333, 0.3505], ["H", 0.6667, 0.6667, 0.3505], ["H", 0.6667, 0.1667, 0.3505], ["H", 0.8333, 0.5, 0.3505], ["H", 0.0, 0.8333, 0.3505], ["H", 1.0, 0.3333, 0.3505], ["Ga", 0.0058, 0.5012, 0.998], ["Ga", 0.1707, 0.8318, 0.0006], ["Ga", 0.0097, 0.001, 0.9988], ["Ga", 0.1732, 0.3335, 0.998], ["Ga", 0.3415, 0.6698, 0.9983], ["Ga", 0.3416, 0.1689, 0.0005], ["Ga", 0.5051, 0.5002, 0.002], ["Ga", 0.6729, 0.8376, 0.9997], ["Ga", 0.5021, 0.0001, 0.9991], ["Ga", 0.6747, 0.3377, 0.9992], ["Ga", 0.8389, 0.6665, 0.0003], ["Ga", 0.8363, 0.1674, 0.0079], ["N", 0.1715, 0.6642, 0.0136], ["N", 0.3374, 0.9999, 0.0143], ["N", 0.1726, 0.1688, 0.0136], ["N", 0.3357, 0.5009, 0.0135], ["N", 0.5066, 0.8366, 0.0138], ["N", 0.5082, 0.3343, 0.0148], ["N", 0.6724, 0.6712, 0.0141], ["N", 0.8416, 0.0021, 0.0137], ["N", 0.669, 0.1674, 0.0143], ["N", 0.8411, 0.5005, 0.0141], ["N", 0.004, 0.834, 0.0142], ["N", 0.0058, 0.3345, 0.0131], ["Ga", 0.1675, 0.6663, 0.0563], ["Ga", 0.3337, 0.9999, 0.0568], ["Ga", 0.1675, 0.1671, 0.0564], ["Ga", 0.3334, 0.5006, 0.0564], ["Ga", 0.5004, 0.8334, 0.0564], ["Ga", 0.501, 0.3332, 0.0571], ["Ga", 0.6677, 0.6673, 0.0568], ["Ga", 0.8344, 0.998, 0.0575], ["Ga", 0.6647, 0.1667, 0.0575], ["Ga", 0.8345, 0.5, 0.0566], ["Ga", 0.0006, 0.8333, 0.0567], ["Ga", 0.0033, 0.3362, 0.0571], ["N", 0.0, 0.5, 0.0709], ["N", 0.1667, 0.8333, 0.0709], ["N", 0.0, 0.0, 0.0709], ["N", 0.1667, 0.3333, 0.0709], ["N", 0.3333, 0.6667, 0.0709], ["N", 0.3333, 0.1667, 0.0709], ["N", 0.5, 0.5, 0.0709], ["N", 0.6667, 0.8333, 0.0709], ["N", 0.5, 0.0, 0.0709], ["N", 0.6667, 0.3333, 0.0709], ["N", 0.8333, 0.6667, 0.0709], ["N", 0.8333, 0.1667, 0.0709], ["Ga", 0.0, 0.5, 0.1137], ["Ga", 0.1667, 0.8333, 0.1137], ["Ga", 0.0, 0.0, 0.1137], ["Ga", 0.1667, 0.3333, 0.1137], ["Ga", 0.3333, 0.6667, 0.1137], ["Ga", 0.3333, 0.1667, 0.1137], ["Ga", 0.5, 0.5, 0.1137], ["Ga", 0.6667, 0.8333, 0.1137], ["Ga", 0.5, 0.0, 0.1137], ["Ga", 0.6667, 0.3333, 0.1137], ["Ga", 0.8333, 0.6667, 0.1137], ["Ga", 0.8333, 0.1667, 0.1137], ["N", 0.1667, 0.6667, 0.1277], ["N", 0.3333, 1.0, 0.1277], ["N", 0.1667, 0.1667, 0.1277], ["N", 0.3333, 0.5, 0.1277], ["N", 0.5, 0.8333, 0.1277], ["N", 0.5, 0.3333, 0.1277], ["N", 0.6667, 0.6667, 0.1277], ["N", 0.8333, 1.0, 0.1277], ["N", 0.6667, 0.1667, 0.1277], ["N", 0.8333, 0.5, 0.1277], ["N", 0.0, 0.8333, 0.1277], ["N", 1.0, 0.3333, 0.1277], ["Ga", 0.1667, 0.6667, 0.1706], ["Ga", 0.3333, 1.0, 0.1706], ["Ga", 0.1667, 0.1667, 0.1706], ["Ga", 0.3333, 0.5, 0.1706], ["Ga", 0.5, 0.8333, 0.1706], ["Ga", 0.5, 0.3333, 0.1706], ["Ga", 0.6667, 0.6667, 0.1706], ["Ga", 0.8333, 1.0, 0.1706], ["Ga", 0.6667, 0.1667, 0.1706], ["Ga", 0.8333, 0.5, 0.1706], ["Ga", 0.0, 0.8333, 0.1706], ["Ga", 1.0, 0.3333, 0.1706], ["N", 0.0, 0.5, 0.1846], ["N", 0.1667, 0.8333, 0.1846], ["N", 0.0, 0.0, 0.1846], ["N", 0.1667, 0.3333, 0.1846], ["N", 0.3333, 0.6667, 0.1846], ["N", 0.3333, 0.1667, 0.1846], ["N", 0.5, 0.5, 0.1846], ["N", 0.6667, 0.8333, 0.1846], ["N", 0.5, 0.0, 0.1846], ["N", 0.6667, 0.3333, 0.1846], ["N", 0.8333, 0.6667, 0.1846], ["N", 0.8333, 0.1667, 0.1846], ["Ga", 0.0, 0.5, 0.2275], ["Ga", 0.1667, 0.8333, 0.2275], ["Ga", 0.0, 0.0, 0.2275], ["Ga", 0.1667, 0.3333, 0.2275], ["Ga", 0.3333, 0.6667, 0.2275], ["Ga", 0.3333, 0.1667, 0.2275], ["Ga", 0.5, 0.5, 0.2275], ["Ga", 0.6667, 0.8333, 0.2275], ["Ga", 0.5, 0.0, 0.2275], ["Ga", 0.6667, 0.3333, 0.2275], ["Ga", 0.8333, 0.6667, 0.2275], ["Ga", 0.8333, 0.1667, 0.2275], ["N", 0.1667, 0.6667, 0.2415], ["N", 0.3333, 1.0, 0.2415], ["N", 0.1667, 0.1667, 0.2415], ["N", 0.3333, 0.5, 0.2415], ["N", 0.5, 0.8333, 0.2415], ["N", 0.5, 0.3333, 0.2415], ["N", 0.6667, 0.6667, 0.2415], ["N", 0.8333, 1.0, 0.2415], ["N", 0.6667, 0.1667, 0.2415], ["N", 0.8333, 0.5, 0.2415], ["N", 0.0, 0.8333, 0.2415], ["N", 1.0, 0.3333, 0.2415], ["H", 0.3333, 1.0, 0.2638], ["H", 0.1667, 0.1667, 0.2638], ["H", 0.3333, 0.5, 0.2638], ["H", 0.5, 0.8333, 0.2638], ["H", 0.6667, 0.6667, 0.2638], ["H", 0.6667, 0.1667, 0.2638], ["H", 0.8333, 0.5, 0.2638], ["H", 0.0, 0.8333, 0.2638], ["H", 1.0, 0.3333, 0.2638], ["Dy", 0.6535, 0.6073, 0.7453], ["Dy", 0.2441, 0.1725, 0.8653], ["O", 0.4635, 0.3498, 0.8574], ["O", 0.698, 0.3356, 0.9594], ["O", 0.5509, 0.2702, 0.8091], ["O", 0.8034, 0.7907, 0.7122], ["Dy", 0.9761, 0.5068, 0.7474], ["O", 0.4861, 0.1737, 0.7142], ["O", 0.7922, 0.0022, 0.8238], ["O", 0.3063, 0.8327, 0.7163], ["Dy", 0.5763, 0.8083, 0.8124], ["O", 0.996, 0.5026, 0.6558], ["O", 0.3255, 0.6618, 0.6553], ["Dy", 0.8446, 0.1993, 0.8005], ["O", 0.8415, 0.587, 0.8431], ["Dy", 0.3553, 0.3545, 0.9321], ["O", 0.0962, 0.7013, 0.7741], ["O", 0.6363, 0.9393, 0.7197], ["O", 0.1246, 0.7014, 0.8421], ["Dy", 0.4764, 0.3252, 0.6855], ["Dy", 0.3565, 0.004, 0.6838], ["O", 0.9667, 0.8754, 0.7667], ["Dy", 0.379, 0.5605, 0.8719], ["Dy", 0.8378, 0.9662, 0.7413], ["Dy", 0.4539, 0.7733, 0.7406], ["O", 0.4783, 0.4956, 0.6551], ["O", 0.9939, 0.6526, 0.7104], ["Dy", 0.164, 0.8862, 0.7456], ["O", 0.2283, 0.2537, 0.8214], ["O", 0.1726, 0.3312, 0.9574], ["O", 0.8113, 0.6504, 0.655], ["O", 0.5112, 0.4969, 0.9623], ["O", 0.1658, 0.8275, 0.6565], ["Dy", 0.6592, 0.541, 0.8702], ["O", 0.9877, 0.9754, 0.6521], ["O", 0.5129, 0.5418, 0.9044], ["O", 0.0076, 0.1752, 0.7694], ["O", 0.1739, 0.8269, 0.9608], ["Dy", 0.2203, 0.6366, 0.8026], ["O", 0.6791, 0.3657, 0.8963], ["O", 0.3615, 0.6947, 0.9584], ["O", 0.6589, 0.1428, 0.7761], ["O", 0.8279, 0.648, 0.9606], ["Dy", 0.5399, 0.1849, 0.9301], ["Dy", 0.8142, 0.4647, 0.6832], ["O", 0.9156, 0.103, 0.7026], ["Dy", 0.047, 0.3453, 0.9215], ["O", 0.8061, 0.3475, 0.723], ["Dy", 0.9293, 0.7043, 0.7995], ["Dy", 0.5618, 0.2136, 0.8569], ["O", 0.9983, 0.4374, 0.803], ["O", 0.4767, 0.4029, 0.7612], ["O", 0.6459, 0.3207, 0.6553], ["Dy", 0.1091, 0.1468, 0.6818], ["Dy", 0.3414, 0.8546, 0.8647], ["O", 0.6863, 0.8599, 0.899], ["Dy", 0.7143, 0.0502, 0.6821], ["Dy", 0.8859, 0.9759, 0.922], ["O", 0.2843, 0.3133, 0.7078], ["Dy", 0.1888, 0.6813, 0.9315], ["O", 0.7901, 0.5326, 0.7672], ["Dy", 0.976, 0.8181, 0.6823], ["Dy", 0.6209, 0.2965, 0.7521], ["O", 0.8778, 0.1538, 0.9079], ["Dy", 0.8418, 0.5022, 0.9297], ["Dy", 0.6669, 0.6667, 0.9372], ["O", 0.3179, 0.1567, 0.6562], ["O", 0.5413, 0.981, 0.8378], ["Dy", 0.4473, 0.3979, 0.8095], ["O", 0.1492, 0.9877, 0.7059], ["O", 0.0575, 0.0001, 0.8942], ["O", 0.521, 0.0138, 0.656], ["O", 0.6818, 0.8725, 0.654], ["O", 0.0146, 0.5069, 0.8989], ["O", 0.6938, 0.8574, 0.9588], ["Dy", 0.1896, 0.9936, 0.9328], ["O", 0.562, 0.613, 0.8358], ["O", 0.1485, 0.3228, 0.6537], ["Dy", 0.5288, 0.8678, 0.9293], ["O", 0.2173, 0.3589, 0.8936], ["O", 0.408, 0.8332, 0.7841], ["O", 0.546, 0.0384, 0.896], ["O", 0.7907, 0.2513, 0.8472], ["Dy", 0.4438, 0.0414, 0.7998], ["Dy", 0.0112, 0.7962, 0.8702], ["O", 0.8276, 0.6797, 0.9025], ["O", 0.3676, 0.6933, 0.8388], ["O", 0.3383, 0.0472, 0.8473], ["O", 0.0101, 0.892, 0.8295], ["O", 0.3566, 0.1757, 0.9604], ["O", 0.3259, 0.5403, 0.7798], ["O", 0.3572, 0.1784, 0.9063], ["O", 0.6557, 0.4984, 0.7054], ["O", 0.5181, 0.0163, 0.9591], ["O", 0.2668, 0.0456, 0.7778], ["Dy", 0.644, 0.6882, 0.6782], ["O", 0.4832, 0.6225, 0.7131], ["Dy", 0.1656, 0.6623, 0.6841], ["Dy", 0.2344, 0.3697, 0.7509], ["Dy", 0.0873, 0.0576, 0.7976], ["O", 0.1696, 0.5067, 0.7214], ["O", 0.3587, 0.7148, 0.8993], ["O", 0.0143, 0.4931, 0.9569], ["Dy", 0.9499, 0.4745, 0.8505], ["Dy", 0.729, 0.0447, 0.8676], ["Dy", 0.3018, 0.4884, 0.6822], ["O", 0.1874, 0.8376, 0.9007], ["O", 0.6447, 0.7845, 0.7681], ["O", 0.0212, 0.0013, 0.9587]]}, "structure_after_r2scan": {"lattice_angstrom": [[9.567, 5.524, 0.0], [-9.567, 5.524, 0.0], [0.0, 0.0, 45.674]], "sites_fractional": [["Ga", 0.9952, 0.5002, 0.6157], ["Ga", 0.1619, 0.8306, 0.6157], ["Ga", 0.9968, 0.995, 0.6133], ["Ga", 0.1621, 0.33, 0.6139], ["Ga", 0.3293, 0.666, 0.6151], ["Ga", 0.3264, 0.1631, 0.616], ["Ga", 0.4917, 0.4971, 0.6147], ["Ga", 0.6635, 0.8386, 0.6146], ["Ga", 0.4962, 0.9971, 0.6164], ["Ga", 0.6583, 0.3308, 0.6158], ["Ga", 0.8256, 0.6621, 0.6152], ["Ga", 0.8319, 0.1676, 0.6054], ["N", 0.1623, 0.6652, 0.6007], ["N", 0.33, 0.998, 0.6014], ["N", 0.1624, 0.1636, 0.5999], ["N", 0.3276, 0.4986, 0.6001], ["N", 0.4957, 0.8329, 0.6005], ["N", 0.493, 0.3309, 0.6008], ["N", 0.6607, 0.6675, 0.6014], ["N", 0.8318, 0.9999, 0.5991], ["N", 0.6622, 0.1654, 0.6005], ["N", 0.8266, 0.4961, 0.6008], ["N", 0.9946, 0.8266, 0.6002], ["N", 0.9981, 0.336, 0.5997], ["Ga", 0.1664, 0.667, 0.5582], ["Ga", 0.3325, 0.9996, 0.5585], ["Ga", 0.167, 0.1665, 0.5576], ["Ga", 0.3332, 0.5005, 0.5578], ["Ga", 0.4989, 0.8332, 0.558], ["Ga", 0.4986, 0.333, 0.5581], ["Ga", 0.6659, 0.6665, 0.5582], ["Ga", 0.8333, 0.9979, 0.5563], ["Ga", 0.6633, 0.1666, 0.557], ["Ga", 0.8326, 0.4997, 0.5582], ["Ga", 0.9997, 0.8315, 0.5578], ["Ga", 0.0024, 0.3365, 0.5567], ["N", 0.0, 0.5, 0.5434], ["N", 0.1667, 0.8333, 0.5434], ["N", 0.0, 0.0, 0.5434], ["N", 0.1667, 0.3333, 0.5434], ["N", 0.3333, 0.6667, 0.5434], ["N", 0.3333, 0.1667, 0.5434], ["N", 0.5, 0.5, 0.5434], ["N", 0.6667, 0.8333, 0.5434], ["N", 0.5, 0.0, 0.5434], ["N", 0.6667, 0.3333, 0.5434], ["N", 0.8333, 0.6667, 0.5434], ["N", 0.8333, 0.1667, 0.5434], ["Ga", 0.0, 0.5, 0.5006], ["Ga", 0.1667, 0.8333, 0.5006], ["Ga", 0.0, 0.0, 0.5006], ["Ga", 0.1667, 0.3333, 0.5006], ["Ga", 0.3333, 0.6667, 0.5006], ["Ga", 0.3333, 0.1667, 0.5006], ["Ga", 0.5, 0.5, 0.5006], ["Ga", 0.6667, 0.8333, 0.5006], ["Ga", 0.5, 0.0, 0.5006], ["Ga", 0.6667, 0.3333, 0.5006], ["Ga", 0.8333, 0.6667, 0.5006], ["Ga", 0.8333, 0.1667, 0.5006], ["N", 0.1667, 0.6667, 0.4866], ["N", 0.3333, 1.0, 0.4866], ["N", 0.1667, 0.1667, 0.4866], ["N", 0.3333, 0.5, 0.4866], ["N", 0.5, 0.8333, 0.4866], ["N", 0.5, 0.3333, 0.4866], ["N", 0.6667, 0.6667, 0.4866], ["N", 0.8333, 1.0, 0.4866], ["N", 0.6667, 0.1667, 0.4866], ["N", 0.8333, 0.5, 0.4866], ["N", 0.0, 0.8333, 0.4866], ["N", 1.0, 0.3333, 0.4866], ["Ga", 0.1667, 0.6667, 0.4437], ["Ga", 0.3333, 1.0, 0.4437], ["Ga", 0.1667, 0.1667, 0.4437], ["Ga", 0.3333, 0.5, 0.4437], ["Ga", 0.5, 0.8333, 0.4437], ["Ga", 0.5, 0.3333, 0.4437], ["Ga", 0.6667, 0.6667, 0.4437], ["Ga", 0.8333, 1.0, 0.4437], ["Ga", 0.6667, 0.1667, 0.4437], ["Ga", 0.8333, 0.5, 0.4437], ["Ga", 0.0, 0.8333, 0.4437], ["Ga", 1.0, 0.3333, 0.4437], ["N", 0.0, 0.5, 0.4297], ["N", 0.1667, 0.8333, 0.4297], ["N", 0.0, 0.0, 0.4297], ["N", 0.1667, 0.3333, 0.4297], ["N", 0.3333, 0.6667, 0.4297], ["N", 0.3333, 0.1667, 0.4297], ["N", 0.5, 0.5, 0.4297], ["N", 0.6667, 0.8333, 0.4297], ["N", 0.5, 0.0, 0.4297], ["N", 0.6667, 0.3333, 0.4297], ["N", 0.8333, 0.6667, 0.4297], ["N", 0.8333, 0.1667, 0.4297], ["Ga", 0.0, 0.5, 0.3868], ["Ga", 0.1667, 0.8333, 0.3868], ["Ga", 0.0, 0.0, 0.3868], ["Ga", 0.1667, 0.3333, 0.3868], ["Ga", 0.3333, 0.6667, 0.3868], ["Ga", 0.3333, 0.1667, 0.3868], ["Ga", 0.5, 0.5, 0.3868], ["Ga", 0.6667, 0.8333, 0.3868], ["Ga", 0.5, 0.0, 0.3868], ["Ga", 0.6667, 0.3333, 0.3868], ["Ga", 0.8333, 0.6667, 0.3868], ["Ga", 0.8333, 0.1667, 0.3868], ["N", 0.1667, 0.6667, 0.3728], ["N", 0.3333, 1.0, 0.3728], ["N", 0.1667, 0.1667, 0.3728], ["N", 0.3333, 0.5, 0.3728], ["N", 0.5, 0.8333, 0.3728], ["N", 0.5, 0.3333, 0.3728], ["N", 0.6667, 0.6667, 0.3728], ["N", 0.8333, 1.0, 0.3728], ["N", 0.6667, 0.1667, 0.3728], ["N", 0.8333, 0.5, 0.3728], ["N", 0.0, 0.8333, 0.3728], ["N", 1.0, 0.3333, 0.3728], ["H", 0.3333, 1.0, 0.3505], ["H", 0.1667, 0.1667, 0.3505], ["H", 0.3333, 0.5, 0.3505], ["H", 0.5, 0.8333, 0.3505], ["H", 0.6667, 0.6667, 0.3505], ["H", 0.6667, 0.1667, 0.3505], ["H", 0.8333, 0.5, 0.3505], ["H", 0.0, 0.8333, 0.3505], ["H", 1.0, 0.3333, 0.3505], ["Ga", 0.0056, 0.5021, 0.9979], ["Ga", 0.171, 0.8335, 0.0005], ["Ga", 0.009, 0.002, 0.9989], ["Ga", 0.1731, 0.3345, 0.9977], ["Ga", 0.341, 0.6708, 0.9981], ["Ga", 0.3414, 0.1698, 0.0003], ["Ga", 0.5051, 0.501, 0.0016], ["Ga", 0.6724, 0.8384, 0.9996], ["Ga", 0.5022, 0.001, 0.9991], ["Ga", 0.6746, 0.3384, 0.9992], ["Ga", 0.839, 0.6673, 0.0001], ["Ga", 0.8362, 0.1684, 0.0075], ["N", 0.1714, 0.6656, 0.0135], ["N", 0.3378, 0.0013, 0.0143], ["N", 0.1726, 0.1699, 0.0136], ["N", 0.336, 0.5018, 0.0133], ["N", 0.5064, 0.8372, 0.0137], ["N", 0.5082, 0.3354, 0.0146], ["N", 0.6725, 0.6718, 0.014], ["N", 0.841, 0.0028, 0.0138], ["N", 0.6691, 0.1685, 0.0143], ["N", 0.8411, 0.5013, 0.014], ["N", 0.004, 0.835, 0.0141], ["N", 0.006, 0.3355, 0.013], ["Ga", 0.1675, 0.6665, 0.0561], ["Ga", 0.3337, 0.0001, 0.0566], ["Ga", 0.1676, 0.1674, 0.0562], ["Ga", 0.3334, 0.5007, 0.0561], ["Ga", 0.5002, 0.8335, 0.0563], ["Ga", 0.501, 0.3334, 0.0569], ["Ga", 0.6676, 0.6674, 0.0566], ["Ga", 0.8343, 0.9982, 0.0573], ["Ga", 0.6646, 0.1668, 0.0574], ["Ga", 0.8346, 0.5002, 0.0564], ["Ga", 0.0005, 0.8334, 0.0565], ["Ga", 0.0034, 0.3363, 0.0569], ["N", 0.0, 0.5, 0.0709], ["N", 0.1667, 0.8333, 0.0709], ["N", 0.0, 0.0, 0.0709], ["N", 0.1667, 0.3333, 0.0709], ["N", 0.3333, 0.6667, 0.0709], ["N", 0.3333, 0.1667, 0.0709], ["N", 0.5, 0.5, 0.0709], ["N", 0.6667, 0.8333, 0.0709], ["N", 0.5, 0.0, 0.0709], ["N", 0.6667, 0.3333, 0.0709], ["N", 0.8333, 0.6667, 0.0709], ["N", 0.8333, 0.1667, 0.0709], ["Ga", 0.0, 0.5, 0.1137], ["Ga", 0.1667, 0.8333, 0.1137], ["Ga", 0.0, 0.0, 0.1137], ["Ga", 0.1667, 0.3333, 0.1137], ["Ga", 0.3333, 0.6667, 0.1137], ["Ga", 0.3333, 0.1667, 0.1137], ["Ga", 0.5, 0.5, 0.1137], ["Ga", 0.6667, 0.8333, 0.1137], ["Ga", 0.5, 0.0, 0.1137], ["Ga", 0.6667, 0.3333, 0.1137], ["Ga", 0.8333, 0.6667, 0.1137], ["Ga", 0.8333, 0.1667, 0.1137], ["N", 0.1667, 0.6667, 0.1277], ["N", 0.3333, 1.0, 0.1277], ["N", 0.1667, 0.1667, 0.1277], ["N", 0.3333, 0.5, 0.1277], ["N", 0.5, 0.8333, 0.1277], ["N", 0.5, 0.3333, 0.1277], ["N", 0.6667, 0.6667, 0.1277], ["N", 0.8333, 1.0, 0.1277], ["N", 0.6667, 0.1667, 0.1277], ["N", 0.8333, 0.5, 0.1277], ["N", 0.0, 0.8333, 0.1277], ["N", 1.0, 0.3333, 0.1277], ["Ga", 0.1667, 0.6667, 0.1706], ["Ga", 0.3333, 1.0, 0.1706], ["Ga", 0.1667, 0.1667, 0.1706], ["Ga", 0.3333, 0.5, 0.1706], ["Ga", 0.5, 0.8333, 0.1706], ["Ga", 0.5, 0.3333, 0.1706], ["Ga", 0.6667, 0.6667, 0.1706], ["Ga", 0.8333, 1.0, 0.1706], ["Ga", 0.6667, 0.1667, 0.1706], ["Ga", 0.8333, 0.5, 0.1706], ["Ga", 0.0, 0.8333, 0.1706], ["Ga", 1.0, 0.3333, 0.1706], ["N", 0.0, 0.5, 0.1846], ["N", 0.1667, 0.8333, 0.1846], ["N", 0.0, 0.0, 0.1846], ["N", 0.1667, 0.3333, 0.1846], ["N", 0.3333, 0.6667, 0.1846], ["N", 0.3333, 0.1667, 0.1846], ["N", 0.5, 0.5, 0.1846], ["N", 0.6667, 0.8333, 0.1846], ["N", 0.5, 0.0, 0.1846], ["N", 0.6667, 0.3333, 0.1846], ["N", 0.8333, 0.6667, 0.1846], ["N", 0.8333, 0.1667, 0.1846], ["Ga", 0.0, 0.5, 0.2275], ["Ga", 0.1667, 0.8333, 0.2275], ["Ga", 0.0, 0.0, 0.2275], ["Ga", 0.1667, 0.3333, 0.2275], ["Ga", 0.3333, 0.6667, 0.2275], ["Ga", 0.3333, 0.1667, 0.2275], ["Ga", 0.5, 0.5, 0.2275], ["Ga", 0.6667, 0.8333, 0.2275], ["Ga", 0.5, 0.0, 0.2275], ["Ga", 0.6667, 0.3333, 0.2275], ["Ga", 0.8333, 0.6667, 0.2275], ["Ga", 0.8333, 0.1667, 0.2275], ["N", 0.1667, 0.6667, 0.2415], ["N", 0.3333, 1.0, 0.2415], ["N", 0.1667, 0.1667, 0.2415], ["N", 0.3333, 0.5, 0.2415], ["N", 0.5, 0.8333, 0.2415], ["N", 0.5, 0.3333, 0.2415], ["N", 0.6667, 0.6667, 0.2415], ["N", 0.8333, 1.0, 0.2415], ["N", 0.6667, 0.1667, 0.2415], ["N", 0.8333, 0.5, 0.2415], ["N", 0.0, 0.8333, 0.2415], ["N", 1.0, 0.3333, 0.2415], ["H", 0.3333, 1.0, 0.2638], ["H", 0.1667, 0.1667, 0.2638], ["H", 0.3333, 0.5, 0.2638], ["H", 0.5, 0.8333, 0.2638], ["H", 0.6667, 0.6667, 0.2638], ["H", 0.6667, 0.1667, 0.2638], ["H", 0.8333, 0.5, 0.2638], ["H", 0.0, 0.8333, 0.2638], ["H", 1.0, 0.3333, 0.2638], ["Dy", 0.6405, 0.6029, 0.7459], ["Dy", 0.2367, 0.1719, 0.8656], ["O", 0.456, 0.3479, 0.8586], ["O", 0.6955, 0.3362, 0.9594], ["O", 0.5469, 0.2699, 0.8107], ["O", 0.7945, 0.7852, 0.7132], ["Dy", 0.9758, 0.5051, 0.7467], ["O", 0.4789, 0.1711, 0.7143], ["O", 0.7814, 0.0015, 0.8238], ["O", 0.2953, 0.8287, 0.7167], ["Dy", 0.5684, 0.8098, 0.8126], ["O", 0.9867, 0.4992, 0.6556], ["O", 0.3201, 0.6601, 0.6551], ["Dy", 0.8375, 0.1998, 0.8006], ["O", 0.8364, 0.5875, 0.8432], ["Dy", 0.3541, 0.3566, 0.9316], ["O", 0.0853, 0.6988, 0.7742], ["O", 0.6228, 0.9262, 0.7197], ["O", 0.1182, 0.7031, 0.8424], ["Dy", 0.4679, 0.3223, 0.6856], ["Dy", 0.3471, 0.0004, 0.6842], ["O", 0.9601, 0.8745, 0.7667], ["Dy", 0.3751, 0.5609, 0.8719], ["Dy", 0.8254, 0.9603, 0.7421], ["Dy", 0.4356, 0.7614, 0.7416], ["O", 0.4735, 0.4947, 0.6553], ["O", 0.9857, 0.6481, 0.7105], ["Dy", 0.1573, 0.8854, 0.7461], ["O", 0.2249, 0.2556, 0.8211], ["O", 0.172, 0.3331, 0.9572], ["O", 0.8034, 0.6478, 0.6556], ["O", 0.5115, 0.4979, 0.9619], ["O", 0.1578, 0.8257, 0.6566], ["Dy", 0.654, 0.5398, 0.8703], ["O", 0.9844, 0.973, 0.6523], ["O", 0.5104, 0.5457, 0.9045], ["O", 0.9973, 0.1713, 0.7702], ["O", 0.1745, 0.8313, 0.9608], ["Dy", 0.212, 0.6393, 0.8028], ["O", 0.6722, 0.3654, 0.8966], ["O", 0.3579, 0.6954, 0.9583], ["O", 0.6512, 0.1443, 0.7762], ["O", 0.8286, 0.6493, 0.9605], ["Dy", 0.5356, 0.1843, 0.9304], ["Dy", 0.8062, 0.4621, 0.6837], ["O", 0.9025, 0.0949, 0.7028], ["Dy", 0.0461, 0.349, 0.9213], ["O", 0.799, 0.3469, 0.7236], ["Dy", 0.9187, 0.7012, 0.7991], ["Dy", 0.5527, 0.2092, 0.8581], ["O", 0.9919, 0.4375, 0.8038], ["O", 0.4582, 0.3998, 0.7621], ["O", 0.6386, 0.3197, 0.6555], ["Dy", 0.0985, 0.1434, 0.6827], ["Dy", 0.3326, 0.8522, 0.8647], ["O", 0.6839, 0.8621, 0.899], ["Dy", 0.7002, 0.0428, 0.6829], ["Dy", 0.8823, 0.9804, 0.922], ["O", 0.2764, 0.3101, 0.7081], ["Dy", 0.1849, 0.683, 0.9314], ["O", 0.7762, 0.5296, 0.7677], ["Dy", 0.9674, 0.8149, 0.6832], ["Dy", 0.6158, 0.2964, 0.7517], ["O", 0.8746, 0.158, 0.9082], ["Dy", 0.8384, 0.5013, 0.9293], ["Dy", 0.668, 0.6695, 0.937], ["O", 0.3118, 0.1534, 0.6562], ["O", 0.5332, 0.9827, 0.8384], ["Dy", 0.4455, 0.3936, 0.8109], ["O", 0.1421, 0.9865, 0.7062], ["O", 0.0522, 0.0005, 0.8944], ["O", 0.5114, 0.0093, 0.6561], ["O", 0.6777, 0.8716, 0.6543], ["O", 0.0111, 0.5082, 0.8989], ["O", 0.691, 0.8578, 0.9588], ["Dy", 0.1846, 0.9951, 0.9326], ["O", 0.5537, 0.61, 0.8358], ["O", 0.1451, 0.3182, 0.6534], ["Dy", 0.5249, 0.8669, 0.9291], ["O", 0.2146, 0.3606, 0.8935], ["O", 0.4009, 0.8362, 0.7848], ["O", 0.5405, 0.0376, 0.8963], ["O", 0.784, 0.2505, 0.8473], ["Dy", 0.4377, 0.0427, 0.8002], ["Dy", 0.0049, 0.7953, 0.87], ["O", 0.8231, 0.676, 0.9025], ["O", 0.3612, 0.6926, 0.8386], ["O", 0.3283, 0.0461, 0.8477], ["O", 0.9992, 0.8902, 0.8296], ["O", 0.3544, 0.1767, 0.9602], ["O", 0.3109, 0.5561, 0.7741], ["O", 0.3533, 0.1781, 0.9062], ["O", 0.6467, 0.4935, 0.7063], ["O", 0.5177, 0.0169, 0.9592], ["O", 0.2589, 0.0446, 0.7784], ["Dy", 0.6352, 0.6868, 0.6791], ["O", 0.473, 0.6149, 0.7136], ["Dy", 0.158, 0.6594, 0.6839], ["Dy", 0.2343, 0.3657, 0.7516], ["Dy", 0.0791, 0.0557, 0.7978], ["O", 0.1577, 0.5036, 0.719], ["O", 0.354, 0.7151, 0.8992], ["O", 0.0127, 0.4945, 0.9569], ["Dy", 0.9424, 0.4733, 0.8506], ["Dy", 0.7225, 0.0449, 0.8676], ["Dy", 0.2931, 0.4849, 0.6824], ["O", 0.1817, 0.8381, 0.9009], ["O", 0.6338, 0.7814, 0.7685], ["O", 0.0174, 0.0033, 0.9588]]}, "definitions": "The barrier for holes is the channel's valence edge less the insulator's, and that for electrons is the insulator's conduction edge less the channel's. By our own rule, the glass's valence edge passes over one filled level for every 20 anions, which in oxides usually puts it 0.2 to 0.7 eV under the highest, and with nitrogen can put it further. Its conduction edge passes over up to as many empty levels that are spread over fewer than ten atoms.", "run_times": ["r²SCAN and HSE06 on the channel's crystal in our DFT code (4 atoms): 11 s on 16 vCPUs (Intel Xeon).", "melt, quench and vibrations of the glass with PET-MAD, 6 runs (95 atoms): 777 to 1,627 s each on 4 vCPUs (Intel Xeon).", "r²SCAN relaxation of the glass in our DFT code, 6 runs (95 atoms): 201 to 545 s each on 16 vCPUs (AMD EPYC, Intel Xeon).", "levels of the glass in our DFT code, once with HSE06 and twice with dielectric-dependent PBE0, 6 runs (95 atoms): 200 to 329 s each on 16 vCPUs (AMD EPYC).", "melt and quench of the insulator on the channel with PET-MAD, 10 runs (277 atoms): 1,134 to 7,802 s each on 16 vCPUs (AMD EPYC).", "r²SCAN relaxation of the stack in our DFT code, 10 runs (367 atoms): 356 to 1,634 s each on 16 vCPUs (AMD EPYC, Intel Xeon)."]}